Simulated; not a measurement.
{"material": "amorphous SiO₂/largely crystalline HfO₂ with an oxide layer of 50% Mo and 50% Pr", "family": "dipole layers between amorphous silica and largely crystalline hafnia", "design": {"dopant": "Pr", "codopant": "Mo", "share": 50}, "added_cations_1e14_per_cm2": {"Mo": 3.63, "Pr": 3.63}, "method": "Learned potentials made this structure. NEP89 quenched the two films, and PET-MAD relaxed them, and then, with every mass set to 25 u, melted the middle of the stack at 5000 K, held it at 3200 K for 4.5 ps, cooled it to 1400 K in 9 ps and then to 100 K, and relaxed it. r²SCAN in our DFT code at 500 eV (PAW, Γ point, dipole correction) then relaxed it for up to 12 steps, towards 0.12 eV/Å. Atoms tagged 0 stayed where the potentials put them, and those tagged 2 moved as one body. The undoped stacks' and crystalline oxides' values were calculated beforehand in our DFT code, with the same PAW files. A threshold shift is the vacuum step of a blank, which is the same stack with a layer of HfO₂, less this stack's. The learned potential is poor for open 4f shells, so it melted La in place of Pr, and only the DFT relaxation tells the two apart. There Pr is trivalent, with its 4f electrons held in the core, so their levels are left out of the gap.", "check_against_measurements": "This method missed its check: for six elements, differences between mean shifts were 0.32 V off, where 0.25 was allowed and predicting no change gives 0.44. That supports a large change's direction, and not its size. The other quantities are unchecked. No measured shift was compared for Mo. No measured shift was compared for Pr.", "limits": "There is no silicon channel, gate metal or fixed charge, and the layer was put at the interface by hand. The potentials have no explicit long-range electrostatics. PET-MAD's energies favour large dipoles more than r²SCAN's do, so it probably exaggerates differences between layers. The slab's free faces can set its gap. The melt's height is fixed by an assumed volume for each oxide, which the added thickness mostly repeats.", "note": "This is one small glass. Its step scatters from glass to glass by 0.6 to 1.2 V, depending on the layer, so only the mean of many is a prediction. A state's shares are as our DFT code divides it among the atoms, and another division would give other shares.", "caution": "Some of these results are doubtful; see the notes after them.", "zero_of_the_shifts": "The blank only adds HfO₂ to HfO₂, which should shift nothing, yet its vacuum step lies 0.26 ± 0.05 V from that of the stack with no layer, for an unknown cause. So the zero of these shifts is unsure by about that much, and those from the blank were mostly more negative than the measured ones.", "threshold_shift_of_all_cells_V": {"mean": -0.447, "standard_error": 0.077, "cells": 127, "mean_from_the_stack_with_no_layer": -0.185}, "r2SCAN": {"vacuum_step_hafnia_less_silica_eV": -1.085, "slab_gap_eV": 2.641, "highest_filled_state_shares": {"O": 0.94, "Si": 0.0, "Hf": 0.05, "Pr": 0.01, "Mo": 0.0}, "lowest_empty_state_shares": {"O": 0.37, "Si": 0.0, "Hf": 0.03, "Pr": 0.02, "Mo": 0.58}, "threshold_shift_V": -0.145, "largest_force_left_eV_per_angstrom": 0.091, "dopants": {"Mo": {"effective_coordination_number": 4.17, "oxygen_bond_angstrom": 1.803, "share_of_its_oxygens_on_Si": 0.0, "share_of_its_oxygens_on_Hf": 0.67}, "Pr": {"effective_coordination_number": 5.38, "oxygen_bond_angstrom": 2.41, "share_of_its_oxygens_on_Si": 0.1, "share_of_its_oxygens_on_Hf": 0.71}}, "Si_O_Si_bridges": 47, "oxygens_on_one_Si": 2, "O_O_bonds": 0}, "structure_from_the_learned_potentials": {"cell_angstrom": [10.5, 10.5, 30.0], "elements": "O Si O O Si Si O O O O O Si O Si O Si O O Si O O O O Si Si O Si O Si O Si O O O Si Si O O Si O O O Si O Si O Si Si Si O O O Si Si O O O Si O O O O O O O Si O O O O O O O O O Hf Hf O O O O O O O O Hf O O O O O O O Hf O O O O O O Hf Hf O O O O Hf O Hf Hf O O O Hf Hf O O O O Hf O O O Hf O Hf O O O Hf Hf Hf O Hf O Hf O Hf Hf Hf Hf O O Hf O O O Pr Mo Pr O O O O Mo O O O O O Pr O O O Mo Mo O O O Pr", "tags": "10000011001001100010110110111100101010111001000100110000111000100000101021221112222212211222121221111221111112211112122111212222222222111122111111111111111111111111111111", "positions_angstrom": [[8.415, 9.404, 9.51], [5.124, 1.172, 6.109], [5.323, 3.706, 8.447], [8.865, 1.651, 5.812], [7.66, 2.62, 6.331], [10.136, 1.412, 6.782], [7.666, 1.153, 12.239], [3.66, 0.537, 10.204], [8.237, 4.099, 6.078], [4.528, 6.225, 8.453], [0.461, 8.386, 12.298], [8.641, 9.618, 7.939], [7.549, 8.554, 5.087], [3.441, 1.085, 11.703], [2.948, 2.619, 11.752], [0.167, 6.698, 8.473], [8.772, 8.165, 7.237], [3.753, 8.69, 8.914], [2.84, 9.979, 9.287], [9.89, 0.076, 7.66], [9.706, 4.379, 10.037], [4.918, 1.035, 12.414], [0.75, 8.021, 7.677], [9.482, 7.672, 12.551], [1.007, 9.804, 11.703], [2.434, 0.303, 7.973], [7.29, 8.707, 10.453], [8.162, 8.041, 11.647], [2.203, 3.64, 10.741], [3.295, 4.33, 9.807], [5.025, 7.752, 8.497], [9.002, 6.321, 5.268], [6.154, 1.824, 10.182], [10.246, 2.674, 7.81], [9.222, 1.51, 11.827], [6.013, 2.256, 8.644], [10.186, 0.2, 11.786], [3.163, 4.462, 7.05], [10.162, 2.923, 9.436], [1.346, 4.832, 11.438], [6.285, 9.8, 11.075], [3.552, 1.296, 5.729], [1.809, 5.321, 6.747], [0.758, 10.363, 14.585], [9.44, 5.14, 6.297], [1.423, 5.681, 8.3], [2.34, 0.419, 6.363], [10.426, 5.482, 10.995], [8.935, 7.883, 5.628], [7.305, 10.165, 7.214], [1.548, 9.55, 10.184], [9.776, 2.471, 12.971], [4.047, 4.688, 8.442], [1.264, 8.144, 6.128], [5.156, 1.198, 7.747], [0.493, 4.634, 6.027], [6.282, 7.79, 9.563], [6.273, 0.857, 11.48], [9.181, 1.93, 10.245], [9.471, 5.82, 7.774], [0.996, 1.225, 5.957], [10.416, 8.448, 5.224], [9.7, 6.062, 12.32], [2.024, 6.709, 5.881], [6.22, 2.295, 5.619], [6.49, 9.203, 6.166], [7.465, 2.416, 7.935], [5.609, 8.139, 7.022], [10.449, 6.845, 10.051], [2.268, 9.375, 5.84], [1.199, 2.688, 9.899], [5.518, 10.246, 5.431], [4.234, 5.0, 24.863], [7.875, 6.528, 20.324], [6.718, 10.249, 23.095], [8.193, 3.249, 24.482], [9.781, 6.609, 20.567], [2.701, 4.457, 18.477], [10.389, 4.846, 21.283], [1.468, 3.246, 23.096], [4.236, 8.498, 24.859], [6.715, 3.25, 23.1], [9.44, 3.258, 22.895], [4.236, 1.499, 24.86], [7.908, 5.541, 14.961], [5.603, 5.0, 23.39], [4.193, 10.251, 22.903], [9.508, 3.958, 16.748], [1.313, 1.985, 16.801], [1.468, 6.746, 23.099], [1.794, 1.494, 24.91], [9.488, 1.501, 24.848], [8.101, 1.362, 20.911], [0.355, 4.996, 23.381], [10.305, 5.917, 18.761], [7.048, 8.5, 24.911], [1.793, 4.994, 24.911], [0.163, 1.417, 21.272], [5.406, 8.533, 21.238], [5.109, 3.397, 19.222], [9.396, 10.261, 20.867], [0.358, 8.495, 23.379], [4.19, 6.751, 22.904], [1.445, 4.951, 15.974], [6.53, 8.513, 17.895], [4.32, 4.267, 16.133], [1.205, 1.0, 18.53], [3.968, 8.717, 19.105], [6.484, 7.746, 19.744], [0.358, 1.495, 23.378], [7.049, 1.498, 24.91], [3.274, 5.452, 13.801], [4.409, 9.413, 16.373], [6.551, 1.986, 19.687], [0.763, 4.486, 17.9], [1.794, 8.497, 24.91], [8.863, 8.065, 16.774], [6.717, 6.749, 23.1], [1.471, 10.247, 23.093], [9.463, 3.047, 20.718], [5.014, 6.268, 19.636], [2.696, 8.816, 21.318], [9.487, 5.002, 24.856], [4.607, 4.948, 18.091], [9.488, 8.498, 24.851], [8.194, 6.747, 24.483], [4.188, 3.254, 22.905], [9.441, 6.75, 22.894], [7.046, 4.999, 24.913], [2.939, 3.245, 24.489], [8.194, 10.248, 24.48], [5.605, 1.498, 23.388], [9.444, 10.25, 22.894], [2.94, 10.245, 24.486], [10.382, 8.456, 21.196], [10.356, 8.83, 15.532], [2.631, 1.015, 19.943], [3.454, 7.102, 20.801], [2.94, 6.745, 24.489], [5.606, 8.5, 23.388], [4.003, 10.194, 20.672], [2.013, 7.224, 19.006], [5.26, 1.394, 21.23], [8.366, 9.766, 17.834], [5.088, 0.428, 18.82], [7.972, 9.244, 19.847], [6.625, 5.304, 17.312], [6.816, 7.642, 15.786], [7.816, 4.393, 16.26], [2.748, 0.535, 15.314], [0.416, 2.944, 19.192], [7.354, 2.893, 15.571], [7.278, 0.995, 18.01], [2.69, 5.366, 21.154], [2.886, 4.372, 15.05], [10.057, 10.459, 18.944], [4.883, 1.509, 16.268], [9.132, 8.045, 14.09], [3.965, 6.869, 17.105], [2.475, 2.751, 14.422], [9.966, 1.915, 15.167], [2.194, 10.018, 17.583], [6.982, 10.036, 15.985], [9.62, 10.497, 16.419], [5.574, 0.141, 17.057], [2.805, 8.109, 17.722], [2.35, 0.061, 12.424], [7.929, 3.472, 19.574], [1.505, 7.968, 16.326], [3.063, 3.276, 20.702]]}, "structure_after_r2SCAN": {"cell_angstrom": [10.5, 10.5, 30.0], "elements": "O Si O O Si Si O O O O O Si O Si O Si O O Si O O O O Si Si O Si O Si O Si O O O Si Si O O Si O O O Si O Si O Si Si Si O O O Si Si O O O Si O O O O O O O Si O O O O O O O O O Hf Hf O O O O O O O O Hf O O O O O O O Hf O O O O O O Hf Hf O O O O Hf O Hf Hf O O O Hf Hf O O O O Hf O O O Hf O Hf O O O Hf Hf Hf O Hf O Hf O Hf Hf Hf Hf O O Hf O O O Pr Mo Pr O O O O Mo O O O O O Pr O O O Mo Mo O O O Pr", "tags": "10000011001001100010110110111100101010111001000100110000111000100000101021221112222212211222121221111221111112211112122111212222222222111122111111111111111111111111111111", "positions_angstrom": [[8.398, 9.426, 9.508], [5.124, 1.172, 6.109], [5.323, 3.706, 8.447], [8.865, 1.651, 5.812], [7.66, 2.62, 6.331], [10.136, 1.412, 6.782], [7.65, 1.13, 12.217], [3.63, 0.532, 10.22], [8.237, 4.099, 6.078], [4.528, 6.225, 8.453], [0.406, 8.387, 12.306], [8.641, 9.618, 7.939], [7.549, 8.554, 5.087], [3.412, 1.074, 11.724], [2.945, 2.617, 11.758], [0.167, 6.698, 8.473], [8.772, 8.165, 7.237], [3.753, 8.69, 8.914], [2.828, 9.971, 9.294], [9.89, 0.076, 7.66], [9.708, 4.38, 10.021], [4.901, 1.02, 12.408], [0.75, 8.021, 7.677], [9.435, 7.652, 12.53], [0.975, 9.799, 11.705], [2.434, 0.303, 7.973], [7.274, 8.711, 10.434], [8.134, 8.005, 11.604], [2.2, 3.636, 10.745], [3.291, 4.324, 9.804], [5.025, 7.752, 8.497], [9.002, 6.321, 5.268], [6.134, 1.818, 10.179], [10.246, 2.674, 7.81], [9.2, 1.509, 11.795], [6.013, 2.256, 8.644], [10.16, 0.2, 11.725], [3.163, 4.462, 7.05], [10.16, 2.921, 9.434], [1.341, 4.835, 11.424], [6.259, 9.786, 11.069], [3.552, 1.296, 5.729], [1.809, 5.321, 6.747], [0.526, 10.356, 14.514], [9.44, 5.14, 6.297], [1.423, 5.681, 8.3], [2.34, 0.419, 6.363], [10.419, 5.478, 10.988], [8.935, 7.883, 5.628], [7.305, 10.165, 7.214], [1.542, 9.526, 10.192], [9.742, 2.486, 12.92], [4.047, 4.688, 8.442], [1.264, 8.144, 6.128], [5.156, 1.198, 7.747], [0.493, 4.634, 6.027], [6.279, 7.784, 9.55], [6.248, 0.846, 11.474], [9.155, 1.936, 10.216], [9.471, 5.82, 7.774], [0.996, 1.225, 5.957], [10.416, 8.448, 5.224], [9.68, 6.048, 12.309], [2.024, 6.709, 5.881], [6.22, 2.295, 5.619], [6.49, 9.203, 6.166], [7.465, 2.416, 7.935], [5.609, 8.139, 7.022], [10.447, 6.844, 10.047], [2.268, 9.375, 5.84], [1.194, 2.682, 9.906], [5.518, 10.246, 5.431], [3.801, 4.785, 24.825], [7.503, 6.424, 20.156], [6.286, 10.034, 23.057], [7.76, 3.034, 24.444], [9.388, 6.419, 20.534], [2.522, 4.283, 18.425], [9.945, 4.658, 21.266], [1.036, 3.031, 23.058], [3.803, 8.283, 24.822], [6.283, 3.035, 23.062], [9.008, 3.043, 22.857], [3.804, 1.284, 24.822], [7.769, 5.469, 14.923], [5.171, 4.785, 23.352], [3.761, 10.036, 22.865], [9.339, 3.862, 16.716], [1.096, 1.925, 16.805], [1.036, 6.531, 23.061], [1.361, 1.279, 24.872], [9.056, 1.286, 24.81], [7.741, 1.195, 20.909], [-0.078, 4.782, 23.344], [10.096, 5.758, 18.786], [6.615, 8.286, 24.873], [1.36, 4.779, 24.874], [-0.21, 1.206, 21.239], [5.032, 8.338, 21.2], [4.869, 3.258, 19.219], [9.031, 10.073, 20.838], [-0.075, 8.28, 23.341], [3.757, 6.536, 22.866], [1.244, 4.871, 15.975], [6.326, 8.371, 17.766], [4.108, 4.141, 16.061], [0.895, 0.837, 18.485], [3.801, 8.6, 18.986], [6.115, 7.669, 19.632], [-0.074, 1.28, 23.34], [6.616, 1.283, 24.872], [3.004, 5.308, 13.744], [4.178, 9.339, 16.282], [6.26, 1.78, 19.643], [0.574, 4.348, 17.904], [1.361, 8.282, 24.872], [8.755, 7.982, 16.727], [6.285, 6.534, 23.062], [1.038, 10.032, 23.055], [9.147, 2.854, 20.671], [4.69, 6.114, 19.563], [2.316, 8.609, 21.123], [9.054, 4.787, 24.818], [4.413, 4.784, 18.024], [9.056, 8.283, 24.813], [7.762, 6.532, 24.445], [3.756, 3.04, 22.867], [9.008, 6.535, 22.856], [6.614, 4.784, 24.875], [2.506, 3.03, 24.451], [7.762, 10.033, 24.442], [5.173, 1.284, 23.35], [9.011, 10.035, 22.856], [2.508, 10.03, 24.448], [9.974, 8.253, 21.168], [10.222, 8.817, 15.496], [2.294, 0.852, 19.912], [3.116, 6.87, 20.732], [2.508, 6.53, 24.451], [5.174, 8.285, 23.35], [3.65, 9.999, 20.597], [1.859, 7.047, 18.754], [4.87, 1.219, 21.171], [8.142, 9.644, 17.779], [4.848, 0.305, 18.714], [7.569, 9.166, 19.792], [6.444, 5.134, 17.249], [6.754, 7.531, 15.685], [7.656, 4.273, 16.189], [2.527, 0.47, 15.4], [0.19, 2.803, 19.198], [7.265, 2.776, 15.439], [7.049, 0.868, 17.937], [2.278, 5.183, 21.055], [2.644, 4.25, 15.017], [9.783, 10.249, 18.948], [4.715, 1.42, 16.149], [9.01, 8.01, 14.056], [3.888, 6.749, 16.964], [2.214, 2.626, 14.408], [9.817, 1.872, 15.13], [1.956, 9.935, 17.537], [6.81, 9.927, 15.9], [9.449, 10.453, 16.434], [5.386, 0.045, 16.948], [2.709, 7.982, 17.554], [2.311, 0.053, 12.442], [7.657, 3.255, 19.472], [1.457, 7.973, 16.114], [2.855, 3.058, 20.586]]}, "notes_on_the_results": {"known_limit": "Where our DFT code holds a lanthanide's 4f shell in the core, it uses pslibrary's PAW files with an added f projector. That projector was set by agreement with VASP, so a repeat in VASP isn't wholly independent. "}, "run_times": ["melt and quench of 2 cells with the learned potential PET-MAD, 64 runs (170 atoms): 4,188 to 8,327 s each on 4 vCPUs (AMD EPYC).", "r²SCAN relaxation in our DFT code, 128 runs (170 atoms): 178 to 1,289 s each on 16 vCPUs (AMD EPYC, Intel Xeon).", "HSE06 single point in our DFT code, 4 runs (170 atoms): 519 to 1,327 s each on 16 vCPUs (AMD EPYC, Intel Xeon)."]}